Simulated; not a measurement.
{"reaction": "[Co(C₂O₄)(H₂O)₄]⁺ + e⁻ ⇌ [Co(C₂O₄)(H₂O)₄]", "what": "Reduction of Co(III) with 1 × oxalate, at a net charge of +1, to Co(II), with no proton", "ligand": {"name": "oxalate", "as_a_neutral_molecule": "C₂H₂O₄", "SMILES_without_its_movable_protons,_and_with_its_donors_numbered": "[O-:1]C(=[O:2])C([O-:3])=[O:4]"}, "about": "An equilibrium in water at 25 °C and infinite dilution, of the sort that decides what wet etches, cleans and polishes dissolve and keep in solution. A complex here has one central atom, and is given in its lowest form found, with whatever number of bound waters that has. Ions and ligands are crossed to fill series, so many of these species would really precipitate, polymerise or react further, or form too slowly to be seen, and none of that is considered.", "series": ["Reduction of M(III) with 1 × oxalate, at a net charge of +1, to M(II), with no proton", "Reduction of Co(III) with 1 × L, at a net charge of +1, to Co(II), with no proton", "Reduction of Co(III) with n × oxalate, at a net charge of +3 − 2n, to Co(II), with no proton", "Reduction of Co(III) with 1 × oxalate, at a net charge of q, to Co(II), with no proton"], "method": {"solvent": "There are two models of the water, both inside a continuum. The fuller one gives each solute 12 explicit outer waters, beyond any that are bound to its centre. The other has no outer waters. The continuum has no hydrogen bonds, and hydrates small or highly charged ions too weakly, so without outer waters a reaction that neutralises charge is often too favourable by many powers of ten.", "structures": "The learned potential OrbMol-v2, with a cheap continuum and corrections from DFT, searched the number of bound waters, the donors, the protons' places, the shape and the conformation. The lowest forms were then relaxed in B3LYP-D4 by PySCF, in C-PCM water with SMD's radii, with def2-SVP on H to F, def2-TZVP on heavier atoms (less the main groups' f functions), and diffuse functions on N, chalcogens and halogens. They were ranked by their free energy in ωB97M-V, the main method, less 8 kJ/mol for each bound water, which is our estimate of its gain from outer waters. The lowest was given outer waters, as were any close second and any likely form with one or two more bound waters, which may last only among outer ones. The lowest of those was then taken, by that method and the potential's vibrations, or by DFT's own where those were in doubt. It's used in every method. The model with no outer waters uses the form from which that cluster was begun, which needn't be its own lowest. Except under its clusters, a species is described below as it is with no outer waters.", "outer_waters": "The learned potential searched about 250 arrangements of the outer waters on that form, and B3LYP-D4 relaxed the whole of the likeliest cluster in which the solute keeps its protons and ligands. Its vibrations are from one-sided differences of DFT's forces, less the potential's estimate of their anharmonic error. A solute X has the chemical potential of X(H₂O)₁₂, less that of (H₂O)₁₂ at a twelfth of the liquid's concentration. One minimum so stands for the liquid's many arrangements. Bound waters may come off as it relaxes, which leaves more than 12 outer ones, and those further ones are subtracted at water's own chemical potential. The solute's conformation isn't searched again among the waters, so it may keep an inner hydrogen bond that they would really open. A free ligand, or an ion with only water's ligands, usually has the mean of two or three independent searches. Any CCSD(T) value with outer waters is ωB97M-V's, plus what CCSD(T) changes in the reaction without them, in which each proton is for this counted as H₃O⁺ less H₂O. There is none if a species has another form among the waters.", "free_energies": "All methods share the terms for nuclear motion: a rigid rotor with B3LYP-D4's unscaled harmonic vibrations, from differences of its forces, with Grimme's free-rotor entropy for modes under about 100 cm⁻¹. Small imaginary wavenumbers, which waters' nearly free turns often give, count as real. The terms include the spin's multiplicity and the symmetry number, which for a complex and its clusters is that of its donors on the nearest ideal polyhedron, halved if it's chiral and its ligand isn't. A linear complex has the whole molecule's, if that is larger. Other forms, conformers and orbital degeneracy aren't counted. Solutes are at 1 mol/L, and water is the pure liquid.", "stand_ins": "So it searched again, with a closed-shell element standing in for the centre, for the forms of [Co(C₂O₄)(H₂O)₄]⁺. DFT relaxed both results with the real element, and the second was taken if it was clearly lower or a new form.", "energies": "Final energies are single points by PySCF, in the def2-TZVPD basis with density fitting, in SMD's continuum of water at 25 °C, with SMD18's radii for Br and I and at least 2 Å for each metal. Elements past Kr have def2's scalar-relativistic core potentials, and there is no other relativity, no spin–orbit coupling and no counterpoise correction. The second continuum is C-PCM, with 1.2 times the van der Waals radii (1.32 Å for H, and at least 2.4 Å for metals) and no surface tensions. The values in a vacuum are on the same structures. There most ions with two or more negative charges don't bind their last electrons, which only the basis holds in. Open shells are unrestricted. Several fillings of the centre's open shell were tried where its levels lie close. ", "water": "With outer waters, a water molecule's chemical potential is the step from (H₂O)₁₂ to (H₂O)₁₃, by the means of about 16 searches of each. Without them, it's that of one molecule in the continuum, at 55.34 mol/L.", "protons": "With outer waters, the proton's chemical potential is calculated, as the step from (H₂O)₁₂ to H⁺(H₂O)₁₂. Without them it isn't calculated: its hydration free energy is −1112.5 kJ/mol, which Tissandier and colleagues derived from measurements (as given by Kelly, Cramer and Truhlar, J. Phys. Chem. B 111, 408).", "electrons": "The electron is at the standard hydrogen electrode, with H₂ gas at 1 bar calculated in the same method.", "properties": "Charges, spins and Wiberg's bond orders are of ωB97M-V's orbitals in SMD, in intrinsic atomic orbitals that are built on the free atoms' Hartree–Fock orbitals. The frontier levels are that calculation's too, where the lowest empty one is often a diffuse state, and the dipole is about the centre of mass.", "tests": "Of 464 species that were searched again with twice the starts, 13 came out over 14 kJ/mol lower with outer waters, which is 2.5 powers of ten in a constant, and 13 as much higher. The largest fall was 25 kJ/mol. Of 925 searches of outer waters on ions that had several, 1 ended over 25 kJ/mol above their middle one, or the lower of two. Such a stray is left out, but wouldn't be noticed in a complex with a ligand, which nearly always has only one. In 189 reactions with no outer waters, ωB97M-V/def2-QZVPPD was 2.9 kJ/mol from the main method on average (4.2% of their free energies' mean size). In 189 reactions with no outer waters, ωB97M-V by Psi4 was 0.9 kJ/mol from the main method on average (1.3% of their free energies' mean size).", "runs": "The runs below include those on rival forms, whose warnings needn't apply to the forms that are used."}, "results": [{"model": "with 12 outer waters", "equation": "[Co(C₂O₄)(H₂O)₄]⁺ + e⁻ ⇌ [Co(C₂O₄)(H₂O)₄]", "known_error": "Against 76 potentials that were measured, or follow from measured constants, ωB97M-V's values with 12 outer waters were 0.20 V off on average (34% of their mean size), with a mean error of +0.12. The other methods' average misses were: PBE0-D3(BJ) 0.19, r²SCAN-D4 0.31, CCSD(T) 0.08 (on 12). Between like-charged cases that differ only in the ion or the ligand, the 104 changes were off by 35% of their measured mean size, and 96% of the 83 of 0.2 V or more had the right sign. Within one oxidation state, the 46 changes were off by 14% of their measured mean size, and 100% of the 35 of 0.2 V or more had the right sign. The check of ωB97M-V, whose marks were 0.3 V, 50% and 85%, was passed. For the 4 with this case's charges, the mean error was +0.19. For the 7 with this ion, the mean error was +0.07, with a standard deviation of 0.13. Too few have this ligand to give an error for those.", "scatter": "Independent searches of one solute's outer waters scatter by about 6 kJ/mol, which here is a standard deviation of about 0.08 in the value.", "standard potential against the hydrogen electrode, in V": {"ωB97M-V": 1.53, "PBE0-D3(BJ)": 1.78, "r²SCAN-D4": 0.77}, "agreement": "The 3 methods agree in sign, and span 1.01, or 66% of ωB97M-V's value. They share the structures and the model of the water, whose errors aren't in that spread."}, {"model": "with no outer waters", "equation": "[Co(C₂O₄)(H₂O)₄]⁺ + e⁻ ⇌ [Co(C₂O₄)(H₂O)₄]", "known_error": "Against 76 potentials that were measured, or follow from measured constants, ωB97M-V's values with no outer waters were 0.47 V off on average (83% of their mean size), with a mean error of +0.43. The other methods' average misses were: PBE0-D3(BJ) 0.36, r²SCAN-D4 0.27, LC-ωPBE-D3(BJ) 0.44, CCSD(T) 0.29 (on 12). Between like-charged cases that differ only in the ion or the ligand, the 104 changes were off by 29% of their measured mean size, and 99% of the 83 of 0.2 V or more had the right sign. Within one oxidation state, the 46 changes were off by 18% of their measured mean size, and 100% of the 35 of 0.2 V or more had the right sign. The check of ωB97M-V, whose marks were 0.3 V, 50% and 85%, was missed. For the 4 with this case's charges, the mean error was +0.48. For the 7 with this ion, the mean error was +0.54, with a standard deviation of 0.31. Too few have this ligand to give an error for those.", "standard potential against the hydrogen electrode, in V": {"ωB97M-V": 1.99, "PBE0-D3(BJ)": 1.96, "r²SCAN-D4": 1.04, "LC-ωPBE-D3(BJ)": 1.82}, "agreement": "The 4 methods agree in sign, and span 0.95, or 48% of ωB97M-V's value. They share the structures and the model of the water, whose errors aren't in that spread.", "in_another_continuum": {"ωB97M-V in C-PCM": 2.15}}], "free_energy's_parts_kJ_per_mol, with H₂ as the reductant": {"ωB97M-V energy in a vacuum": 801.3, "ωB97M-V SMD solvation": 173.7, "the protons' cited hydration": -1112.5, "B3LYP-D4 nuclear motion, with spin and symmetry": -54.5, "total with no outer waters": -192.0, "ωB97M-V change to the model with outer waters": 44.0, "total with 12 outer waters": -148.0}, "second_search": {"about": "The species were searched again, with twice the starts and other random numbers, and their outer waters once more. The record's other values are the first search's.", "equation": "[Co(C₂O₄)(H₂O)₄]⁺ + e⁻ ⇌ [Co(C₂O₄)(H₂O)₄]", "ωB97M-V's standard potential against the hydrogen electrode, in V": {"with 12 outer waters": 1.32, "with no outer waters": 1.99}, "ωB97M-V_free_energy_above_the_first_search's_form_with_no_outer_waters_kJ_per_mol": {"[Co(C₂O₄)(H₂O)₄]⁺": 0.4, "[Co(C₂O₄)(H₂O)₄]": 0.1}}, "species": [{"species": "[Co(C₂O₄)(H₂O)₄]⁺", "spin": "singlet", "spins_tried": ["singlet", "quintet"], "coordination_number": 6, "shape": "octahedral", "opposite_each_other": ["H₂O and H₂O", "H₂O and carboxyl O of C₂O₄", "H₂O and carboxyl O of C₂O₄"], "bonds_to_the_centre": [{"donor": "carboxyl O of C₂O₄", "B3LYP-D4_lengths_Å": [1.867, 1.867], "ωB97M-V_bond_orders": [0.47, 0.47]}, {"donor": "H₂O", "B3LYP-D4_lengths_Å": [1.927, 1.928, 1.947, 1.947], "ωB97M-V_bond_orders": [0.34, 0.34, 0.29, 0.29]}], "ωB97M-V_charges_e": {"Co": 1.48, "C₂O₄": -1.31, "H₂O, on average": 0.21}, "most_positive_proton": {"on": "O", "ωB97M-V_charge_e": 0.453, "B3LYP-D4_bond_length_Å": 0.975}, "ωB97M-V_levels_eV": {"highest filled": -10.36, "lowest empty": -0.834}, "ωB97M-V_dipole_D": 26.22, "ωB97M-V_SMD_solvation_energy_kJ_per_mol": -526.1, "B3LYP-D4_zero_point_energy_kJ_per_mol": 345.6, "symmetry_number": 2, "searched": {"relaxations by the learned potential": 1100, "constitutions ranked by DFT": 62, "forms that DFT began to relax": 30}, "other_forms": [{"form": "[Co(C₂HO₄)(OH)(H₂O)₃]⁺", "spin": "quintet", "shape": "octahedral", "donors": {"carboxyl O of C₂HO₄": 2, "H₂O": 3, "OH": 1}, "the_ligands'_movable_protons_are_on": {"carboxyl O": 1}, "free_energy_above_it_with_no_outer_waters_kJ_per_mol": {"ωB97M-V": 51.3, "PBE0-D3(BJ)": 15.6, "r²SCAN-D4": 46.0, "LC-ωPBE-D3(BJ)": 47.8}}], "B3LYP-D4_harmonic_wavenumbers_cm⁻¹": "42 74 83 99 150 160 190 194 204 216 226 239 262 307 342 346 385 431 464 473 476 492 586 604 606 635 652 677 781 798 805 816 838 844 912 1275 1387 1581 1584 1593 1594 1723 1750 3696 3700 3703 3707 3768 3770 3772 3774", "B3LYP-D4_atoms_Å": "Co 0.000 0.000 0.000; O 0.506 0.147 -1.792; C -0.164 1.050 -2.441; O 0.000 1.327 -3.618; C -1.228 1.768 -1.566; O -1.251 1.344 -0.339; O -1.954 2.639 -2.016; O 1.281 1.361 0.472; O -0.604 -0.192 1.841; O -1.292 -1.337 -0.505; O 1.376 -1.334 0.345; H 0.108 -0.090 2.500; H -1.494 -1.952 0.224; H 0.885 2.085 0.991; H 1.813 -1.632 -0.473; H -1.281 0.468 2.076; H 2.008 1.006 1.016; H -0.986 -1.888 -1.249; H 1.045 -2.141 0.779", "its_clusters_with_outer_waters": [{"hydrogen_bonds_given_to_the_outer_waters": 8, "hydrogen_bonds_taken_from_them": 3, "ωB97M-V_charge_on_them_e": 0.59, "B3LYP-D4_bonds_to_the_centre_Å": {"carboxyl O of C₂O₄": [1.876, 1.906], "H₂O": [1.92, 1.931, 1.933, 1.937]}, "ωB97M-V_chemical_potential_less_that_with_no_outer_waters_kJ_per_mol": -61.4}], "the_first_cluster's_B3LYP-D4_atoms_Å": "Co 0.000 0.000 0.000; O 0.472 0.040 -1.815; C -0.283 0.786 -2.539; O -0.174 0.908 -3.758; C -1.363 1.550 -1.729; O -1.313 1.303 -0.457; O -2.153 2.312 -2.268; O 1.273 1.403 0.311; O -0.552 -0.063 1.856; O -1.267 -1.382 -0.468; O 1.376 -1.298 0.386; H 0.168 -0.445 2.428; H -1.656 -1.817 0.334; H 1.514 1.530 1.279; H 1.861 -1.528 -0.453; H -0.749 0.834 2.276; H 2.125 1.179 -0.168; H -0.791 -2.111 -0.967; H 1.017 -2.161 0.737; O -2.072 3.564 1.032; H -3.036 3.653 1.077; H -1.914 2.779 0.465; O -2.035 -2.458 1.894; H -2.928 -2.703 2.179; H -1.827 -1.604 2.319; O 1.437 -0.929 3.462; H 2.008 -1.593 3.044; H 1.208 -1.294 4.331; O -0.903 2.229 3.084; H -1.377 2.823 2.450; H -1.465 2.159 3.892; O 4.708 -3.671 -2.149; H 5.435 -3.493 -1.532; H 4.432 -4.579 -1.943; O 1.982 -0.879 -4.383; H 1.223 -0.269 -4.255; H 1.664 -1.548 -5.008; O 1.826 1.823 2.872; H 0.909 2.110 3.088; H 1.867 0.907 3.213; O 3.469 0.740 -1.058; H 4.273 0.699 -0.518; H 3.312 -0.184 -1.355; O 2.649 -1.872 -1.900; H 3.389 -2.517 -1.999; H 2.409 -1.549 -2.804; O 0.111 -3.377 -1.615; H 0.970 -2.962 -1.833; H 0.265 -3.778 -0.736; O 0.368 -3.643 1.209; H 0.833 -4.161 1.883; H -0.505 -3.407 1.594; O -2.463 2.022 5.341; H -3.046 1.247 5.320; H -1.937 1.908 6.149"}, {"species": "[Co(C₂O₄)(H₂O)₄]", "spin": "quartet", "spins_tried": ["quartet"], "ωB97M-V_⟨S²⟩": 3.755, "coordination_number": 6, "shape": "octahedral", "opposite_each_other": ["H₂O and H₂O", "H₂O and carboxyl O of C₂O₄", "H₂O and carboxyl O of C₂O₄"], "bonds_to_the_centre": [{"donor": "carboxyl O of C₂O₄", "B3LYP-D4_lengths_Å": [2.066, 2.069], "ωB97M-V_bond_orders": [0.19, 0.19]}, {"donor": "H₂O", "B3LYP-D4_lengths_Å": [2.131, 2.134, 2.151, 2.159], "ωB97M-V_bond_orders": [0.15, 0.15, 0.15, 0.14]}], "ωB97M-V_charges_e": {"Co": 1.42, "C₂O₄": -1.76, "H₂O, on average": 0.08}, "ωB97M-V_spin_on_the_centre": 2.79, "most_positive_proton": {"on": "O", "ωB97M-V_charge_e": 0.434, "B3LYP-D4_bond_length_Å": 0.971}, "ωB97M-V_levels_eV": {"highest filled": -9.44, "lowest empty": 0.526}, "ωB97M-V_dipole_D": 27.79, "ωB97M-V_SMD_solvation_energy_kJ_per_mol": -352.4, "B3LYP-D4_zero_point_energy_kJ_per_mol": 322.8, "symmetry_number": 2, "searched": {"relaxations by the learned potential": 880, "constitutions ranked by DFT": 102, "forms that DFT began to relax": 18}, "other_forms": [{"form": "[Co(C₂O₄)(H₂O)₃]", "spin": "quartet", "shape": "trigonal bipyramidal", "donors": {"carboxyl O of C₂O₄": 2, "H₂O": 3}, "free_energy_above_it_with_no_outer_waters_kJ_per_mol": {"ωB97M-V": 22.7, "PBE0-D3(BJ)": 18.7, "r²SCAN-D4": 24.9, "LC-ωPBE-D3(BJ)": 17.6}}], "B3LYP-D4_harmonic_wavenumbers_cm⁻¹": "100i 49 51 56 69 99 112 119 121 127 132 136 157 180 218 229 271 295 307 325 349 364 370 383 395 492 508 520 534 541 548 580 774 860 897 1330 1437 1578 1580 1581 1582 1651 1656 3750 3750 3752 3752 3826 3827 3828 3828", "B3LYP-D4_atoms_Å": "Co 0.000 0.000 0.000; O 2.668 -2.092 2.251; C 1.720 -1.579 1.640; O 1.782 -0.537 0.905; C 0.293 -2.230 1.753; O -0.619 -1.655 1.071; O 0.140 -3.230 2.470; O -0.361 1.368 1.620; O 0.878 1.567 -1.151; O -1.941 0.486 -0.733; O 0.246 -1.304 -1.702; H -2.051 1.376 -1.106; H 0.322 1.324 2.310; H 1.234 2.310 -0.637; H 0.679 -0.896 -2.470; H 0.761 -2.105 -1.512; H 0.314 1.969 -1.832; H -0.418 2.306 1.377; H -2.292 -0.121 -1.406", "its_clusters_with_outer_waters": [{"hydrogen_bonds_given_to_the_outer_waters": 8, "hydrogen_bonds_taken_from_them": 6, "ωB97M-V_charge_on_them_e": 0.14, "B3LYP-D4_bonds_to_the_centre_Å": {"carboxyl O of C₂O₄": [2.088, 2.098], "H₂O": [2.135, 2.146, 2.147, 2.168]}, "ωB97M-V_chemical_potential_less_that_with_no_outer_waters_kJ_per_mol": -24.4}], "the_first_cluster's_B3LYP-D4_atoms_Å": "Co 0.000 0.000 0.000; O 2.806 -1.756 2.416; C 1.869 -1.419 1.674; O 1.764 -0.300 1.077; C 0.684 -2.406 1.433; O -0.307 -1.911 0.808; O 0.774 -3.578 1.836; O -0.827 1.000 1.695; O 0.649 1.880 -0.809; O -1.863 0.293 -1.024; O 0.713 -0.948 -1.814; H -1.653 0.679 -1.896; H -0.209 1.037 2.468; H 0.207 2.625 -0.339; H 1.696 -1.087 -1.832; H 0.284 -1.838 -1.942; H 0.369 1.932 -1.747; H -0.967 1.946 1.447; H -2.351 -0.547 -1.224; O -3.089 -2.089 -1.438; H -3.180 -2.345 -0.478; H -3.971 -2.162 -1.831; O -3.310 -0.101 2.342; H -3.964 0.436 1.870; H -2.442 0.313 2.125; O -0.670 3.595 0.871; H -0.127 3.919 1.638; H -1.360 4.256 0.713; O 0.829 4.099 3.056; H 1.741 4.375 2.873; H 0.900 3.163 3.366; O -0.327 -5.152 -0.169; H -1.207 -5.475 0.076; H -0.014 -4.649 0.620; O 3.470 0.578 3.717; H 3.968 1.163 3.125; H 3.379 -0.268 3.215; O 4.018 0.778 0.016; H 3.214 0.492 0.513; H 3.808 1.667 -0.306; O -0.321 1.110 -3.295; H 0.136 0.278 -3.028; H -0.173 1.219 -4.245; O -2.920 -2.608 1.189; H -3.172 -1.759 1.621; H -1.943 -2.516 1.092; O 3.412 -1.192 -1.826; H 3.725 -0.451 -1.251; H 3.806 -1.027 -2.695; O -0.656 -3.245 -2.192; H -0.513 -3.920 -1.487; H -1.559 -2.899 -2.014; O 0.878 1.429 3.782; H 1.819 1.107 3.772; H 0.550 1.254 4.677"}], "run_times": ["a search by a learned potential (OrbMol-v2, with a cheap continuum), with single points by B3LYP-D4 in C-PCM water in PySCF, 4 runs (22 atoms): 325 to 864 s each on 16 vCPUs (AMD EPYC, Intel Xeon).", "relaxation of the likeliest forms by B3LYP-D4 in C-PCM water, in PySCF, 6 runs (19 to 22 atoms): 426 to 1,443 s each on 8 vCPUs (AMD EPYC, Intel Xeon).", "a search by a learned potential (OrbMol-v2, with a cheap continuum), with single points and forces by B3LYP-D4 in C-PCM water in PySCF, 8 runs (22 atoms): 373 to 2,063 s each on 16 vCPUs (AMD EPYC, Intel Xeon).", "a search by a learned potential (OrbMol-v2, with a cheap continuum and a closed-shell stand-in for the centre), with single points and forces by B3LYP-D4 in C-PCM water in PySCF, 2 runs (22 atoms): 1,361 to 1,475 s each on 16 vCPUs (Intel Xeon).", "relaxation of the likeliest forms by B3LYP-D4 in C-PCM water, in PySCF, 7 runs (22 atoms): 1,748 to 5,280 s each on 16 vCPUs (AMD EPYC, Intel Xeon).", "a search by a learned potential (OrbMol-v2, with a cheap continuum), with single points by B3LYP-D4 in C-PCM water in PySCF (3 atoms): 18 s on 8 vCPUs (AMD EPYC).", "relaxation of the likeliest forms by B3LYP-D4 in C-PCM water, in PySCF (3 atoms): 17 s on 4 vCPUs (AMD EPYC).", "vibrations by B3LYP-D4 in C-PCM water, in PySCF, 2 runs (2 to 3 atoms): 5 to 7 s each on 4 vCPUs (AMD EPYC).", "def2-TZVPD single points in PySCF, in four functionals in SMD water, and in ωB97M-V also in C-PCM and a vacuum, 26 runs (2 to 22 atoms): 5 to 4,554 s each on 4 vCPUs (AMD EPYC, Intel Xeon).", "vibrations by B3LYP-D4 in C-PCM water, in PySCF, 9 runs (16 to 22 atoms): 373 to 914 s each on 16 vCPUs (AMD EPYC, Intel Xeon).", "a search of outer waters by a learned potential (OrbMol-v2, with a cheap continuum), 5 runs (55 to 58 atoms): 743 to 1,435 s each on 32 vCPUs (AMD EPYC, Intel Xeon).", "relaxation with outer waters by B3LYP-D4 in C-PCM water, in PySCF, 2 runs (55 atoms): 1,344 to 2,371 s each on 16 vCPUs (Intel Xeon).", "vibrations with outer waters by B3LYP-D4 in C-PCM water, in PySCF, 14 runs (55 atoms): 1,554 to 2,335 s each on 32 vCPUs (AMD EPYC, Intel Xeon).", "def2-TZVPD single points in PySCF, in three functionals in SMD water, 4 runs (55 atoms): 1,227 to 1,419 s each on 32 vCPUs (AMD EPYC, Intel Xeon).", "relaxation with outer waters by B3LYP-D4 in C-PCM water, in PySCF, 3 runs (55 to 58 atoms): 1,430 to 5,653 s each on 32 vCPUs (AMD EPYC, Intel Xeon).", "relaxation by B3LYP-D4 in C-PCM water, in PySCF (2 atoms): 17 s on 4 vCPUs (AMD EPYC)."]}